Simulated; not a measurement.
{"formula": "ZnAl2Se4", "space_group": "I-4", "property": "electric field gradients and quadrupole couplings", "method": {"name": "r²SCAN", "program": "dft", "known_error": "In our tests on 74 crystals, 83 quadrupole couplings of various elements lay typically 10% from the measured ones, and within 25% four times in five, though small ones can be far off."}, "notes": ["The gradients are for atoms at rest. Vzz is the tensor's principal value of largest size. A coupling is the size of eQVzz/h, for the isotope's tabulated quadrupole moment Q (Stone, IAEA, INDC(NDS)-0833, 2021). A site's number counts its element's sites in the structure's order.", "The remaining notes are on the crystal's structure and ground state.", "The gap in r²SCAN is typically 20 to 30% too narrow, by our tests."], "caution": "The crystal's structure or ground state is in some doubt; see the notes after the results.", "values": {"sites": {"Zn": {"Vzz_1e21_V_per_m2": 0.72, "asymmetry": 0.0, "isotope": "67Zn", "quadrupole_coupling_size_MHz": 2.14, "highest_NQR_line_MHz": 0.641}, "Al1": {"Vzz_1e21_V_per_m2": -0.063, "asymmetry": 0.0, "Vzz_axis": "along c", "isotope": "27Al", "quadrupole_coupling_size_MHz": 0.224, "highest_NQR_line_MHz": 0.067}, "Al2": {"Vzz_1e21_V_per_m2": -0.088, "asymmetry": 0.0, "Vzz_axis": "along c", "isotope": "27Al", "quadrupole_coupling_size_MHz": 0.31, "highest_NQR_line_MHz": 0.093}, "Se": {"Vzz_1e21_V_per_m2": -15.8, "asymmetry": 0.26}}}, "structure": {"cell": {"a": 5.57, "c": 10.905}, "sites": [["Zn", "2a", 0, 0, 0], ["Al", "2b", 0, 0, 0.5], ["Al", "2c", 0, 0.5, 0.25], ["Se", "8g", 0.2384, 0.2514, 0.6313]], "relaxed_in": "r²SCAN", "starting_structure": "a measured one from the Crystallography Open Database"}, "ground_state": {"method": "r²SCAN", "program": "dft", "energy_above_hull_meV_per_atom": 0, "magnetic_order": "none"}, "notes_on_the_results": {"notes": ["By Löwdin's projections, Al1's p orbital along the axis of Vzz holds 0.54 electrons, and the two across it 0.56 each on average; Al2's p orbital along the axis of Vzz holds 0.57 electrons, and the two across it 0.54 each on average. These counts move charge from anions to cations, so they compare only between sites with like neighbours, and to about 0.03 electron. So small an imbalance says little about the gradient.", "The remaining notes are on the crystal's structure and ground state.", "Only estimates put some other structures of this formula higher, so one may still be lower. They rest partly on a stored DFT result in the DFT code's r²SCAN+rVV10, shifted by a fit to the scale of the DFT code's r²SCAN, and partly on a structure that a learned potential relaxed, and DFT didn't."]}, "run_times": {"this_property": ["r²SCAN single point with electric field gradients (7 atoms, 245 k-points): 6 s on 4 vCPUs (AMD EPYC).", "r²SCAN single point (7 atoms, 245 k-points): 7 s on 4 vCPUs (AMD EPYC).", "Together these used 52 vCPU-seconds."]}}